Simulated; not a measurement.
{"material": "amorphous Nb₀.₈Ga₀.₂O₂.₃ on Si", "family": "amorphous insulators on silicon, germanium and other cubic channels", "design": {"channel": "Si", "host": "Nb", "guest": "Ga", "share": 0.2, "nitrogen": 0}, "what": "one periodic stack of amorphous Nb₀.₈Ga₀.₂O₂.₃ and Si(001), with two interfaces", "formula": "Ga7Nb27O94Si88", "method": "A stack is periodic, with two abrupt interfaces on Si(001), and has no native oxide, interlayer, hydrogen or fixed charge. The insulator has just enough extra anions to take the electrons of the faces' cut bonds. The insulator was melted and quenched between the faces by the learned potential PET-MAD, with every mass set to 25 u, under restraints that keep the channel whole, its back bonds free of anions, the anions apart and the film unpolarised. Then r²SCAN relaxed it for up to about eight steps at one k-point, with the channel's inner planes held, and lined up the two sides by the potentials at their atoms. The insulator's edges are medians over 6 cells of the glass alone, which PET-MAD quenched and r²SCAN relaxed. They are from PBE0 with 1/ε∞ of exact exchange, in one snapshot of PET-MAD's zero-point and 300 K vibrations. The channel's edges are HSE06's at r²SCAN's lattice, with the valence edge raised as spin–orbit coupling raises r²SCAN's. The code is our DFT code, but for the channel's lattice and spin–orbit shift and the glass's ε∞, which are VASP's.", "check_against_measurements": {"summary": "This method failed its check, against internal photoemission from one group on 12 channels and photoemission from seven groups on silicon. Between channels, a change in the insulator's conduction edge over the channel's valence edge was 0.68 eV off (root mean square), where 0.5 was allowed and predicting no change gives 0.70. A change of insulator was 0.69 eV off for electrons, against 0.64, and 0.87 for holes, against 0.92. Without silica, both were about twice as far off as predicting no change. Against internal photoemission, the conduction edges of insulators other than silica lay 0.5 eV too low on silicon, on average, and 0.5 eV too high on germanium. Barriers for holes were 0.7 eV too high on average, and Al₂O₃'s and HfO₂'s on silicon 0.9 to 2.3 eV too high. Nine of the alloy channels weren't compared, SiGe among them. The channel's gap, which the barrier for electrons subtracts, is unchecked, as are the density, the permittivity and the bonds.", "properties": {}}, "caveats": ["The potential feels no long-range field, and it sets where the ions near the interface end up, and so the interface's dipole. Melting eight pairs again in r²SCAN moved their mean barriers by up to 0.7 eV, and the standard errors leave that out.", "A stack has a gap if r²SCAN gives it over 0.3 eV at its one k-point. The others are averaged in, and the mean is unsound if they are the majority.", "By our own rule, a cell is partly crystallised if its cations' strongest Bragg peak is over half a perfect crystal's. Glassy ones have 0.15 to 0.4 of it, and some lie between.", "The hybrid's gaps of these glasses can miss those of real films by about 2 eV either way. Silica's is 9.9 eV against a measured 8.9 (Afanas'ev and Stesmans, 2000)."], "this_stack": {"electron_barrier_ev": 0.301, "hole_barrier_ev": 4.179, "r2scan_gap_at_one_k_point_ev": 0.553}, "mean_of_all_stacks": {"electron_barrier_ev": 0.41, "hole_barrier_ev": 4.07, "percent_with_a_gap": 50.0}, "partly_crystallised": false, "strongest_bragg_peak_of_the_cations": 0.243, "mean_atom_of_the_channel_faces": {"bonds_to_insulator_anions": 2.0, "bonds_to_insulator_cations": 0.0, "bonds_along_the_face": 0.0, "share_with_under_four_bonds": 0.0}, "largest_force_left_ev_angstrom": 0.102, "quench_ps": 14.1, "structure_from_learned_potential": {"lattice_angstrom": [[10.88, 0.0, 0.0], [0.0, 10.88, 0.0], [0.0, 0.0, 36.154]], "sites_fractional": [["Si", 0.0089, 0.9882, 0.381], ["Si", 0.2998, 0.2928, 0.383], ["Si", 0.9738, 0.5002, 0.3787], ["Si", 0.276, 0.7681, 0.3701], ["Si", 0.4776, 0.9821, 0.3736], ["Si", 0.7653, 0.2917, 0.3825], ["Si", 0.4971, 0.4962, 0.3662], ["Si", 0.697, 0.6977, 0.376], ["Si", 0.131, 0.3825, 0.3463], ["Si", 0.3748, 0.1355, 0.3404], ["Si", 0.1237, 0.8758, 0.3373], ["Si", 0.3728, 0.625, 0.3325], ["Si", 0.6313, 0.3686, 0.3355], ["Si", 0.8704, 0.1237, 0.3474], ["Si", 0.6225, 0.8685, 0.3402], ["Si", 0.8625, 0.6235, 0.3374], ["Si", 0.0015, 0.2495, 0.3066], ["Si", 0.2506, 0.0059, 0.3016], ["Si", 0.9958, 0.749, 0.3014], ["Si", 0.242, 0.4955, 0.3008], ["Si", 0.5005, 0.2467, 0.3002], ["Si", 0.752, 0.0007, 0.3044], ["Si", 0.5028, 0.7523, 0.2991], ["Si", 0.7495, 0.4978, 0.2987], ["Si", 0.125, 0.125, 0.2633], ["Si", 0.375, 0.375, 0.2633], ["Si", 0.125, 0.625, 0.2633], ["Si", 0.375, 0.875, 0.2633], ["Si", 0.625, 0.125, 0.2633], ["Si", 0.875, 0.375, 0.2633], ["Si", 0.625, 0.625, 0.2633], ["Si", 0.875, 0.875, 0.2633], ["Si", 0.0, 0.0, 0.2257], ["Si", 0.25, 0.25, 0.2257], ["Si", 0.0, 0.5, 0.2257], ["Si", 0.25, 0.75, 0.2257], ["Si", 0.5, 0.0, 0.2257], ["Si", 0.75, 0.25, 0.2257], ["Si", 0.5, 0.5, 0.2257], ["Si", 0.75, 0.75, 0.2257], ["Si", 0.125, 0.375, 0.1881], ["Si", 0.375, 0.125, 0.1881], ["Si", 0.125, 0.875, 0.1881], ["Si", 0.375, 0.625, 0.1881], ["Si", 0.625, 0.375, 0.1881], ["Si", 0.875, 0.125, 0.1881], ["Si", 0.625, 0.875, 0.1881], ["Si", 0.875, 0.625, 0.1881], ["Si", 0.0, 0.25, 0.1505], ["Si", 0.25, 0.0, 0.1505], ["Si", 0.0, 0.75, 0.1505], ["Si", 0.25, 0.5, 0.1505], ["Si", 0.5, 0.25, 0.1505], ["Si", 0.75, 0.0, 0.1505], ["Si", 0.5, 0.75, 0.1505], ["Si", 0.75, 0.5, 0.1505], ["Si", 0.125, 0.125, 0.1128], ["Si", 0.375, 0.375, 0.1128], ["Si", 0.125, 0.625, 0.1128], ["Si", 0.375, 0.875, 0.1128], ["Si", 0.625, 0.125, 0.1128], ["Si", 0.875, 0.375, 0.1128], ["Si", 0.625, 0.625, 0.1128], ["Si", 0.875, 0.875, 0.1128], ["Si", 0.9975, 0.0007, 0.0757], ["Si", 0.2421, 0.2606, 0.0778], ["Si", 0.9963, 0.5049, 0.0748], ["Si", 0.2485, 0.7511, 0.0734], ["Si", 0.4986, 0.0033, 0.0742], ["Si", 0.7454, 0.2539, 0.0739], ["Si", 0.4959, 0.5028, 0.0743], ["Si", 0.7432, 0.7606, 0.0753], ["Si", 0.1262, 0.3848, 0.0377], ["Si", 0.3676, 0.1389, 0.0426], ["Si", 0.1172, 0.8746, 0.0368], ["Si", 0.3745, 0.6291, 0.0343], ["Si", 0.6166, 0.3763, 0.0356], ["Si", 0.8778, 0.1311, 0.0383], ["Si", 0.6286, 0.8901, 0.0337], ["Si", 0.8678, 0.6335, 0.0397], ["Si", 0.0191, 0.2416, 0.0018], ["Si", 0.2199, 0.0381, 0.0079], ["Si", 0.9709, 0.7671, 0.9988], ["Si", 0.2666, 0.482, 0.9966], ["Si", 0.4657, 0.2684, 0.9996], ["Si", 0.7859, 0.9952, 0.9959], ["Si", 0.5243, 0.7389, 0.9989], ["Si", 0.7242, 0.5302, 0.003], ["Nb", 0.2013, 0.5173, 0.8056], ["Ga", 0.8549, 0.4525, 0.7597], ["O", 0.3916, 0.8319, 0.8847], ["O", 0.3143, 0.9266, 0.4612], ["O", 0.6768, 0.7865, 0.8981], ["O", 0.9556, 0.8723, 0.4072], ["O", 0.6143, 0.0475, 0.8996], ["O", 0.4026, 0.1598, 0.5471], ["O", 0.7139, 0.2827, 0.9266], ["O", 0.6518, 0.2806, 0.5086], ["Nb", 0.1487, 0.3343, 0.7445], ["Nb", 0.7793, 0.1387, 0.9074], ["O", 0.2316, 0.647, 0.8832], ["Nb", 0.867, 0.3903, 0.9271], ["O", 0.2304, 0.9056, 0.6589], ["O", 0.8001, 0.478, 0.9687], ["Nb", 0.0125, 0.902, 0.8688], ["O", 0.732, 0.1871, 0.8522], ["O", 0.2281, 0.3417, 0.6991], ["O", 0.9683, 0.8401, 0.8151], ["O", 0.0067, 0.0324, 0.4738], ["Ga", 0.1041, 0.9778, 0.6295], ["O", 0.1644, 0.9284, 0.8937], ["O", 0.7357, 0.428, 0.7248], ["O", 0.5557, 0.5114, 0.4717], ["O", 0.2324, 0.0201, 0.5945], ["O", 0.5578, 0.7079, 0.5344], ["Nb", 0.6684, 0.6366, 0.8763], ["O", 0.3479, 0.6145, 0.8097], ["O", 0.401, 0.9153, 0.5374], ["O", 0.0947, 0.0734, 0.4066], ["Nb", 0.2759, 0.0285, 0.5409], ["O", 0.6339, 0.997, 0.5554], ["O", 0.46, 0.0141, 0.8398], ["O", 0.2139, 0.1277, 0.5021], ["O", 0.1479, 0.1516, 0.7436], ["O", 0.2933, 0.8575, 0.8183], ["Ga", 0.3723, 0.2675, 0.6869], ["O", 0.7784, 0.0635, 0.9561], ["O", 0.546, 0.7445, 0.8401], ["O", 0.6109, 0.2327, 0.582], ["Nb", 0.9874, 0.9107, 0.5056], ["O", 0.4314, 0.8044, 0.6034], ["O", 0.2369, 0.3387, 0.7924], ["O", 0.8805, 0.9751, 0.5419], ["O", 0.1652, 0.9022, 0.7422], ["O", 0.5361, 0.7906, 0.455], ["O", 0.2638, 0.1639, 0.8476], ["O", 0.2695, 0.238, 0.4236], ["Nb", 0.5664, 0.1479, 0.532], ["O", 0.7575, 0.512, 0.8982], ["O", 0.8123, 0.4805, 0.4731], ["O", 0.1258, 0.6948, 0.7956], ["Nb", 0.9182, 0.7369, 0.4371], ["O", 0.8749, 0.877, 0.9888], ["O", 0.2213, 0.7632, 0.9465], ["O", 0.3026, 0.9854, 0.9746], ["O", 0.5921, 0.5938, 0.3872], ["O", 0.5077, 0.1837, 0.9658], ["Nb", 0.6508, 0.2832, 0.7195], ["Ga", 0.5115, 0.6652, 0.4862], ["O", 0.0036, 0.6978, 0.9602], ["O", 0.0, 0.7351, 0.8801], ["Ga", 0.4909, 0.9484, 0.4554], ["O", 0.3368, 0.6643, 0.4887], ["O", 0.2406, 0.7077, 0.4105], ["O", 0.8782, 0.3891, 0.3882], ["Nb", 0.2527, 0.7698, 0.4593], ["O", 0.3682, 0.3757, 0.9862], ["O", 0.514, 0.3117, 0.8136], ["Nb", 0.3866, 0.6677, 0.8583], ["O", 0.8968, 0.6105, 0.7704], ["O", 0.54, 0.0629, 0.4889], ["O", 0.8655, 0.7943, 0.4836], ["O", 0.6242, 0.6322, 0.9877], ["O", 0.7846, 0.6492, 0.8366], ["O", 0.5005, 0.5662, 0.8822], ["O", 0.0051, 0.4951, 0.9113], ["Nb", 0.1877, 0.038, 0.7065], ["Nb", 0.6799, 0.2624, 0.811], ["O", 0.3725, 0.8764, 0.3813], ["O", 0.487, 0.3152, 0.7222], ["Nb", 0.3361, 0.8737, 0.9364], ["Ga", 0.3563, 0.934, 0.627], ["Nb", 0.3679, 0.2998, 0.8444], ["O", 0.7108, 0.9427, 0.8296], ["O", 0.5269, 0.0293, 0.4128], ["Nb", 0.5938, 0.9126, 0.8595], ["O", 0.0404, 0.5165, 0.8289], ["O", 0.2854, 0.4426, 0.8526], ["Nb", 0.294, 0.9949, 0.8571], ["O", 0.9795, 0.351, 0.7457], ["O", 0.1694, 0.511, 0.7548], ["O", 0.0407, 0.2824, 0.4577], ["O", 0.9919, 0.5921, 0.4152], ["O", 0.1203, 0.1353, 0.9904], ["O", 0.0727, 0.0775, 0.6705], ["O", 0.4735, 0.8004, 0.9602], ["Nb", 0.5851, 0.1735, 0.6281], ["O", 0.3563, 0.0416, 0.9079], ["O", 0.7634, 0.7182, 0.4163], ["O", 0.3397, 0.1017, 0.6954], ["Nb", 0.8074, 0.9512, 0.5903], ["Nb", 0.138, 0.1616, 0.4529], ["O", 0.963, 0.9173, 0.6114], ["Nb", 0.1448, 0.864, 0.7924], ["Nb", 0.6805, 0.3948, 0.468], ["O", 0.2016, 0.5274, 0.9582], ["Nb", 0.9426, 0.6576, 0.817], ["O", 0.0838, 0.7749, 0.4707], ["O", 0.9619, 0.307, 0.9661], ["O", 0.7518, 0.074, 0.619], ["O", 0.6912, 0.1879, 0.7629], ["O", 0.4501, 0.2765, 0.8878], ["O", 0.1374, 0.9115, 0.5321], ["Ga", 0.4862, 0.1465, 0.9181], ["O", 0.4602, 0.2798, 0.6448], ["O", 0.6815, 0.2113, 0.6746], ["O", 0.7779, 0.3957, 0.8029], ["O", 0.6935, 0.2966, 0.4221], ["Nb", 0.5443, 0.8358, 0.5661], ["O", 0.4922, 0.031, 0.6285], ["O", 0.9154, 0.2459, 0.8982], ["O", 0.8935, 0.9933, 0.8899], ["Nb", 0.1093, 0.6251, 0.9232], ["O", 0.4051, 0.4019, 0.3892], ["O", 0.7007, 0.8158, 0.594], ["O", 0.1178, 0.9955, 0.8293]]}, "structure_after_r2scan": {"lattice_angstrom": [[10.88, 0.0, 0.0], [0.0, 10.88, 0.0], [0.0, 0.0, 36.154]], "sites_fractional": [["Si", 0.0121, 0.9913, 0.3792], ["Si", 0.2998, 0.2936, 0.3823], ["Si", 0.9723, 0.4957, 0.3764], ["Si", 0.2775, 0.7659, 0.3704], ["Si", 0.4767, 0.9792, 0.3748], ["Si", 0.7688, 0.2857, 0.3792], ["Si", 0.4989, 0.495, 0.3657], ["Si", 0.6999, 0.6954, 0.3751], ["Si", 0.1325, 0.3823, 0.346], ["Si", 0.3769, 0.1351, 0.3414], ["Si", 0.126, 0.8742, 0.3373], ["Si", 0.3746, 0.625, 0.3326], ["Si", 0.6319, 0.3676, 0.3348], ["Si", 0.8733, 0.1223, 0.3459], ["Si", 0.6221, 0.8676, 0.3409], ["Si", 0.8625, 0.6217, 0.3364], ["Si", 0.0029, 0.25, 0.3057], ["Si", 0.2527, 0.0056, 0.3017], ["Si", 0.9963, 0.7492, 0.3011], ["Si", 0.243, 0.4963, 0.3006], ["Si", 0.5, 0.2459, 0.3], ["Si", 0.7514, 0.9991, 0.304], ["Si", 0.5032, 0.7527, 0.299], ["Si", 0.7484, 0.4971, 0.298], ["Si", 0.125, 0.125, 0.2633], ["Si", 0.375, 0.375, 0.2633], ["Si", 0.125, 0.625, 0.2633], ["Si", 0.375, 0.875, 0.2633], ["Si", 0.625, 0.125, 0.2633], ["Si", 0.875, 0.375, 0.2633], ["Si", 0.625, 0.625, 0.2633], ["Si", 0.875, 0.875, 0.2633], ["Si", 0.0, 0.0, 0.2257], ["Si", 0.25, 0.25, 0.2257], ["Si", 0.0, 0.5, 0.2257], ["Si", 0.25, 0.75, 0.2257], ["Si", 0.5, 0.0, 0.2257], ["Si", 0.75, 0.25, 0.2257], ["Si", 0.5, 0.5, 0.2257], ["Si", 0.75, 0.75, 0.2257], ["Si", 0.125, 0.375, 0.1881], ["Si", 0.375, 0.125, 0.1881], ["Si", 0.125, 0.875, 0.1881], ["Si", 0.375, 0.625, 0.1881], ["Si", 0.625, 0.375, 0.1881], ["Si", 0.875, 0.125, 0.1881], ["Si", 0.625, 0.875, 0.1881], ["Si", 0.875, 0.625, 0.1881], ["Si", 0.0, 0.25, 0.1505], ["Si", 0.25, 0.0, 0.1505], ["Si", 0.0, 0.75, 0.1505], ["Si", 0.25, 0.5, 0.1505], ["Si", 0.5, 0.25, 0.1505], ["Si", 0.75, 0.0, 0.1505], ["Si", 0.5, 0.75, 0.1505], ["Si", 0.75, 0.5, 0.1505], ["Si", 0.125, 0.125, 0.1128], ["Si", 0.375, 0.375, 0.1128], ["Si", 0.125, 0.625, 0.1128], ["Si", 0.375, 0.875, 0.1128], ["Si", 0.625, 0.125, 0.1128], ["Si", 0.875, 0.375, 0.1128], ["Si", 0.625, 0.625, 0.1128], ["Si", 0.875, 0.875, 0.1128], ["Si", 0.0019, 0.996, 0.076], ["Si", 0.2486, 0.2532, 0.0774], ["Si", 0.9994, 0.5009, 0.0752], ["Si", 0.2514, 0.7485, 0.0737], ["Si", 0.5011, 0.0001, 0.0741], ["Si", 0.7474, 0.2511, 0.0743], ["Si", 0.5002, 0.4984, 0.0741], ["Si", 0.7475, 0.7551, 0.0749], ["Si", 0.1297, 0.3783, 0.0389], ["Si", 0.3701, 0.1292, 0.0402], ["Si", 0.1223, 0.8703, 0.0362], ["Si", 0.3773, 0.625, 0.0348], ["Si", 0.6205, 0.3704, 0.0345], ["Si", 0.879, 0.1248, 0.0397], ["Si", 0.6309, 0.8848, 0.0339], ["Si", 0.8693, 0.623, 0.0388], ["Si", 0.0184, 0.2368, 0.0044], ["Si", 0.2183, 0.0338, 0.005], ["Si", 0.9766, 0.7577, 0.0006], ["Si", 0.2755, 0.471, 0.9994], ["Si", 0.4723, 0.2588, 0.9987], ["Si", 0.7933, 0.9835, 0.9981], ["Si", 0.5253, 0.735, 0.9996], ["Si", 0.7238, 0.5249, 0.0009], ["Nb", 0.241, 0.5102, 0.8011], ["Ga", 0.8924, 0.431, 0.7547], ["O", 0.4073, 0.801, 0.8827], ["O", 0.324, 0.9234, 0.473], ["O", 0.7087, 0.7598, 0.9005], ["O", 0.9515, 0.8753, 0.4038], ["O", 0.6421, 0.0251, 0.8981], ["O", 0.4272, 0.1227, 0.538], ["O", 0.7234, 0.2572, 0.9223], ["O", 0.6542, 0.2441, 0.5043], ["Nb", 0.197, 0.3266, 0.7392], ["Nb", 0.8095, 0.1157, 0.9086], ["O", 0.2573, 0.6041, 0.8883], ["Nb", 0.8695, 0.3765, 0.9274], ["O", 0.2508, 0.8836, 0.6543], ["O", 0.7864, 0.4779, 0.9628], ["Nb", 0.0403, 0.8847, 0.8668], ["O", 0.7796, 0.1588, 0.8503], ["O", 0.2837, 0.338, 0.6953], ["O", 0.9935, 0.82, 0.8144], ["O", 0.0085, 0.0272, 0.4742], ["Ga", 0.1258, 0.9463, 0.6227], ["O", 0.1979, 0.9187, 0.8889], ["O", 0.7714, 0.3874, 0.7222], ["O", 0.5432, 0.4773, 0.4681], ["O", 0.255, 0.981, 0.5873], ["O", 0.5655, 0.6712, 0.5281], ["Nb", 0.694, 0.6149, 0.8763], ["O", 0.3695, 0.6232, 0.8129], ["O", 0.427, 0.8819, 0.5381], ["O", 0.0959, 0.0708, 0.4071], ["Nb", 0.293, 0.9916, 0.531], ["O", 0.6547, 0.9523, 0.5575], ["O", 0.4949, 0.9786, 0.8372], ["O", 0.2188, 0.1164, 0.5018], ["O", 0.1787, 0.1482, 0.7338], ["O", 0.3198, 0.8635, 0.8071], ["Ga", 0.4156, 0.2444, 0.6831], ["O", 0.7931, 0.0507, 0.9574], ["O", 0.583, 0.7093, 0.8422], ["O", 0.6434, 0.1843, 0.5788], ["Nb", 0.9974, 0.8957, 0.5023], ["O", 0.4577, 0.7697, 0.6023], ["O", 0.2774, 0.3279, 0.788], ["O", 0.896, 0.9478, 0.5418], ["O", 0.1734, 0.8981, 0.7369], ["O", 0.4763, 0.7569, 0.4518], ["O", 0.309, 0.1444, 0.8377], ["O", 0.2701, 0.2383, 0.4233], ["Nb", 0.5915, 0.1055, 0.5295], ["O", 0.7777, 0.47, 0.8892], ["O", 0.8022, 0.4502, 0.4728], ["O", 0.1535, 0.6852, 0.7909], ["Nb", 0.9258, 0.7367, 0.433], ["O", 0.8801, 0.8652, 0.9889], ["O", 0.2265, 0.7577, 0.9419], ["O", 0.29, 0.9873, 0.968], ["O", 0.5952, 0.5917, 0.3867], ["O", 0.5156, 0.1758, 0.964], ["Nb", 0.6896, 0.2392, 0.7188], ["Ga", 0.494, 0.6256, 0.4842], ["O", 0.0133, 0.6855, 0.9623], ["O", 0.0383, 0.7216, 0.8809], ["Ga", 0.496, 0.9245, 0.4558], ["O", 0.3175, 0.6326, 0.4896], ["O", 0.25, 0.6995, 0.4108], ["O", 0.8776, 0.3858, 0.3881], ["Nb", 0.2702, 0.7571, 0.4596], ["O", 0.375, 0.3671, 0.9858], ["O", 0.5651, 0.2921, 0.8108], ["Nb", 0.4061, 0.6322, 0.8647], ["O", 0.9206, 0.5908, 0.7676], ["O", 0.5922, 0.0005, 0.4892], ["O", 0.877, 0.7803, 0.4812], ["O", 0.624, 0.6295, 0.9871], ["O", 0.826, 0.6304, 0.8381], ["O", 0.531, 0.5446, 0.8888], ["O", 0.0105, 0.4823, 0.9138], ["Nb", 0.2069, 0.0227, 0.6983], ["Nb", 0.7316, 0.2365, 0.8095], ["O", 0.3662, 0.8793, 0.3834], ["O", 0.5253, 0.2675, 0.7223], ["Nb", 0.3419, 0.8704, 0.9338], ["Ga", 0.3749, 0.9037, 0.6205], ["Nb", 0.4139, 0.2833, 0.8384], ["O", 0.7448, 0.9098, 0.8323], ["O", 0.5261, 0.0162, 0.4154], ["Nb", 0.6234, 0.883, 0.8607], ["O", 0.0821, 0.5012, 0.8245], ["O", 0.3423, 0.4335, 0.8464], ["Nb", 0.3246, 0.979, 0.8515], ["O", 0.0299, 0.3553, 0.7381], ["O", 0.2246, 0.5068, 0.7505], ["O", 0.0447, 0.278, 0.4593], ["O", 0.9934, 0.5885, 0.4129], ["O", 0.117, 0.1327, 0.9895], ["O", 0.0939, 0.0578, 0.6618], ["O", 0.4731, 0.8002, 0.9612], ["Nb", 0.6189, 0.1304, 0.626], ["O", 0.3908, 0.0251, 0.9022], ["O", 0.7634, 0.7201, 0.416], ["O", 0.3597, 0.084, 0.6872], ["Nb", 0.8253, 0.9034, 0.5888], ["Nb", 0.1425, 0.1587, 0.4529], ["O", 0.9846, 0.8745, 0.6084], ["Nb", 0.1651, 0.8555, 0.7873], ["Nb", 0.6735, 0.3643, 0.4652], ["O", 0.2091, 0.5178, 0.9612], ["Nb", 0.9729, 0.6376, 0.8137], ["O", 0.0953, 0.779, 0.4632], ["O", 0.9501, 0.3076, 0.9711], ["O", 0.7723, 0.0207, 0.6207], ["O", 0.7375, 0.1521, 0.7631], ["O", 0.4816, 0.2536, 0.8827], ["O", 0.1515, 0.8835, 0.5274], ["Ga", 0.5195, 0.131, 0.9166], ["O", 0.5122, 0.2557, 0.6431], ["O", 0.7139, 0.1616, 0.675], ["O", 0.8351, 0.3642, 0.7993], ["O", 0.6937, 0.2766, 0.4185], ["Nb", 0.5647, 0.7939, 0.563], ["O", 0.5073, 0.0054, 0.6265], ["O", 0.9413, 0.2253, 0.9043], ["O", 0.9235, 0.9721, 0.8904], ["Nb", 0.1178, 0.6094, 0.9263], ["O", 0.4058, 0.402, 0.389], ["O", 0.726, 0.7629, 0.5892], ["O", 0.1394, 0.9802, 0.8266]]}, "definitions": "The barrier for holes is the channel's valence edge less the insulator's, and that for electrons is the insulator's conduction edge less the channel's. By our own rule, the glass's valence edge passes over one filled level for every 20 anions, which in oxides usually puts it 0.2 to 0.7 eV under the highest, and with nitrogen can put it further. Its conduction edge passes over up to as many empty levels that are spread over fewer than ten atoms.", "run_times": ["r²SCAN and HSE06 on the channel's crystal in our DFT code (8 atoms): 26 s on 16 vCPUs (Intel Xeon).", "melt, quench and vibrations of the glass with PET-MAD, 6 runs (99 atoms): 1,712 to 1,786 s each on 4 vCPUs (AMD EPYC).", "r²SCAN relaxation of the glass in our DFT code, 6 runs (99 atoms): 192 to 906 s each on 16 vCPUs (AMD EPYC, Intel Xeon).", "levels of the glass in our DFT code, once with HSE06 and twice with dielectric-dependent PBE0, 6 runs (99 atoms): 352 to 685 s each on 16 vCPUs (AMD EPYC, Intel Xeon).", "melt and quench of the insulator on the channel with PET-MAD, 10 runs (216 atoms): 612 to 1,655 s each on 16 vCPUs (AMD EPYC, Intel Xeon).", "r²SCAN relaxation of the stack in our DFT code, 10 runs (216 atoms): 164 to 648 s each on 16 vCPUs (AMD EPYC, Intel Xeon)."]}